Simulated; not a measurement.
{"formula": "CrMn4Ru", "space_group": "C2", "property": "Mössbauer parameters", "of": {"nucleus": "99Ru"}, "method": {"name": "r²SCAN", "program": "dft", "known_error": "In our tests its isomer shifts missed 11 measured ones by 0.06 mm/s on average, of a range of 1.9."}, "notes": ["The parameters are for atoms at rest. Velocities are for the γ ray of 89.4 keV. The coupling is eQVzz, for the excited level's tabulated quadrupole moment Q of +231 mb (Stone, IAEA, INDC(NDS)-0833, 2021).", "The hyperfine field rests on the calculated magnetic order, leaves out its orbital and dipolar parts, which can be as large, and isn't given as a value. In our tests on two oxides, with parallel spins, it was 0.9 and 2.9 times the measured one.", "The isomer shift is against Ru metal, from the density at the nucleus by a straight line that is fitted to the measured shifts of 11 sites. Four of those are complex ions, which we calculated in salts of our own choice. We haven't compared this nucleus's calculated couplings with measured ones.", "The gradients are those of the magnetic state, whose order, uneven filling of the orbitals or slight distortion can give a site a gradient or an asymmetry that the structure's symmetry forbids.", "The remaining notes are on the crystal's structure and ground state.", "r²SCAN puts the magnetic metals Cr, Fe and Co too low in energy beside many of their compounds, so one that has been made can seem unstable, most of all where that element is among its competing phases.", "r²SCAN can give a metal moments that are too large, or that the real one lacks, and can choose the wrong order.", "r²SCAN's large moments on Mn made several metals' volumes over 5% too large in our tests."], "structure": {"cell": {"a": 6.904, "b": 6.836, "c": 4.831, "beta": 132.78}, "sites": [["Cr", "2a", 0, 0, 0], ["Mn", "4c", 0.0648, 0.6268, 0.8046], ["Mn", "4c", 0.2478, 0.8912, 0.6947], ["Ru", "2b", 0, 0.2616, 0.5]], "relaxed_in": "r²SCAN", "starting_structure": "a calculated one from the Alexandria database"}, "values": {"sites": {"Ru": {"isomer_shift_mm_per_s": -0.28, "quadrupole_coupling_mm_per_s": 0.29, "Vzz_1e21_V_per_m2": 3.73, "asymmetry": 0.5, "Vzz_axis": "at 80° to its shortest bond (to Mn)", "contact_hyperfine_field_T": null}}}, "ground_state": {"method": "r²SCAN", "program": "dft", "energy_above_hull_meV_per_atom": 247, "magnetic_order": "antiferromagnetic"}, "notes_on_the_results": {"notes": ["At Ru the calculation gives a contact hyperfine field of zero.", "By Löwdin's projections, Ru's d orbitals hold 7.58 electrons, and dxy + dx²−y² − (dxz + dyz)/2 − dz² is +0.04, with z along the axis of Vzz. These counts move charge from anions to cations, so they compare only between sites with like neighbours, and to about 0.03 electron. A positive imbalance makes Vzz more positive, but uneven p orbitals, which aren't counted, often outweigh it.", "The remaining notes are on the crystal's structure and ground state.", "The crystal's relaxation began in space group F-43m with 6 atoms in the primitive cell, and didn't keep that symmetry."]}, "run_times": {"this_property": ["r²SCAN single point with electric field gradients, 2 runs (12 atoms, spin-polarised): 60 s (500 k-points) and 65 s (1,183 k-points) on 16 vCPUs.", "r²SCAN single point (12 atoms, 500 k-points, spin-polarised): 55 s on 16 vCPUs (AMD EPYC).", "Together these used 48 vCPU-minutes."]}}